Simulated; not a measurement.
{"formula": "Ti2FeB2", "space_group": "Cmmm", "property": "electric field gradients and quadrupole couplings", "method": {"name": "r²SCAN", "program": "dft", "known_error": "In our tests on 74 crystals, none a known magnet or with a U, 83 quadrupole couplings lay typically 10% from the measured ones, but small ones can be far off, and in four salts with nearly degenerate d orbitals Fe's Mössbauer splittings were mostly 1.6 to 3 times too large."}, "notes": ["The gradients are for atoms at rest. Vzz is the tensor's principal value of largest size. A coupling is the size of eQVzz/h, for the isotope's tabulated quadrupole moment Q (Stone, IAEA, INDC(NDS)-0833, 2021).", "The gradients are those of the magnetic state, whose order, uneven filling of the orbitals or slight distortion can give a site a gradient or an asymmetry that the structure's symmetry forbids. Where it makes a site's atoms differ, the largest is given. An NQR line leaves out the hyperfine field of that order, which would split it.", "The remaining notes are on the crystal's structure and ground state.", "r²SCAN puts the magnetic metals Cr, Fe and Co too low in energy beside many of their compounds, so one that has been made can seem unstable, most of all where that element is among its competing phases.", "r²SCAN can give a metal moments that are too large, or that the real one lacks, and can choose the wrong order."], "caution": "Some of these results are doubtful; see the notes after them.", "structure": {"cell": {"a": 3.021, "b": 10.93, "c": 3.161}, "sites": [["Ti", "4i", 0, 0.1332, 0], ["Fe", "2c", 0.5, 0, 0.5], ["B", "4j", 0, 0.2929, 0.5]], "relaxed_in": "r²SCAN", "starting_structure": "a calculated one from the Open Quantum Materials Database"}, "values": {"sites": {"Ti": {"Vzz_1e21_V_per_m2": -1.12, "asymmetry": 0.33, "isotope": "49Ti", "quadrupole_coupling_size_MHz": 6.7, "highest_NQR_line_MHz": 1.42}, "Fe": {"Vzz_1e21_V_per_m2": -3.2, "asymmetry": 0.55}, "B": {"Vzz_1e21_V_per_m2": 0.08, "asymmetry": 0.57, "Vzz_axis": "along c", "isotope": "11B", "quadrupole_coupling_size_MHz": 0.083, "highest_NQR_line_MHz": 0.044}}}, "ground_state": {"method": "r²SCAN", "program": "dft", "energy_above_hull_meV_per_atom": 34, "magnetic_order": "antiferromagnetic"}, "notes_on_the_results": {"notes": ["By Löwdin's projections, B's p orbital along the axis of Vzz holds 0.95 electrons, and the two across it 0.92 each on average. These counts move charge from anions to cations, so they compare only between sites with like neighbours, and to about 0.03 electron. In our tests an imbalance of under 0.2 electron followed the gradient poorly.", "At Ti and Fe, a coarser mesh of k-points may change the gradient by up to a quarter, or by 0.04 × 10²¹ V/m² where it is small.", "The remaining notes are on the crystal's structure and ground state.", "Another structure of this formula, one from Alexandria in space group P4/mbm, lies 18 meV per atom below the crystal."]}, "run_times": {"this_property": ["r²SCAN single point with electric field gradients, 2 runs (10 atoms, spin-polarised): 44 s (1,680 k-points) and 2.3 min (3,640 k-points) on 16 vCPUs (Intel Xeon).", "r²SCAN single point (10 atoms, 864 k-points, spin-polarised): 16 s on 16 vCPUs (AMD EPYC).", "Together these used 53 vCPU-minutes."]}}